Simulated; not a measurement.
{"formula": "Rb2BaOsO4", "space_group": "I-4", "property": "effective masses", "method": {"name": "r²SCAN without spin–orbit coupling or phonons, as the bare bands' conductivity masses, averaged over each edge's carriers at 300 K", "program": "The DFT code and BoltzTraP2 26.3.1", "known_error": "We have no test on magnets or on bands as narrow as its holes', whose masses depend strongly on the functional, and whose real carriers often hop as small polarons."}, "notes": ["A carrier's mass is the harmonic mean over directions.", "The distance to the next band is the least at one k-point, among the states within 0.1 eV of the edge.", "A density-of-states mass is that of one band with both spins which would hold as many carriers.", "Spin–orbit coupling on its heavy atoms can change the masses markedly.", "The moments are held in their order, which a real crystal may have lost at 300 K. Another order, even of nearly the same energy, can halve or double a heavy mass.", "Coordinates of k are in the reciprocal axes of the conventional cell.", "The remaining notes are on the crystal's structure and ground state.", "With spin–orbit coupling a gap in r²SCAN is usually too narrow, so it needn't be nearer the real one than the gap without.", "The magnetic orders were compared without spin–orbit coupling, which is strong on Os, and can change which is lowest.", "r²SCAN can choose the wrong magnetic order, or give one to a crystal that really has none."], "caution": "Some of these results are doubtful; see the notes after them.", "values": {"electron_mass_mₑ": 1.2, "electron_masses_by_direction_mₑ": {"in the ab plane": 1.1, "along c": 1.6}, "electron_density_of_states_mass_mₑ": 0.73, "effective_density_of_conduction_states_at_300_K_per_cm3": 1.6e+19, "conduction_bottom_at": "zone-boundary point k = (0, 0, 1)", "distance_to_the_next_conduction_band_of_its_spin_eV": 3.23, "distance_to_the_conduction_bottom_of_the_other_spin_eV": 0.56, "hole_mass_mₑ": 16, "hole_masses_by_direction_mₑ": {"in the ab plane": 16, "along c": 18}, "hole_density_of_states_mass_mₑ": 14, "effective_density_of_valence_states_at_300_K_per_cm3": 1.3e+21, "valence_top_at": "near k = (0.22, 0.27, 0)", "distance_to_the_next_valence_band_of_its_spin_eV": 0.0, "distance_to_the_valence_top_of_the_other_spin_eV": 1.29}, "structure": {"cell": {"a": 6.459, "c": 7.285}, "sites": [["Rb", "2a", 0, 0, 0], ["Rb", "2c", 0, 0.5, 0.25], ["Ba", "2b", 0, 0, 0.5], ["Os", "2d", 0, 0.5, 0.75], ["O", "8g", 0.1947, 0.2825, 0.7407]], "relaxed_in": "r²SCAN", "starting_structure": "a calculated one from the Alexandria database"}, "ground_state": {"method": "r²SCAN", "program": "dft", "energy_above_hull_meV_per_atom": 34, "magnetic_order": "ferromagnetic", "kind_of_order_is_decided_in_this_method": false}, "notes_on_the_results": {"notes": ["The gap of these bands, 0.37 eV, is well under HSE06's, 1.54, but HSE06 can overstate the gaps of such compounds, so either may be the nearer.", "The real crystal may be a metal, without these band edges.", "The remaining notes are on the crystal's structure and ground state.", "The magnetic order is undecided, since the lowest states are too close to rank with confidence.", "The gap depends on the order: in r²SCAN and on the same k-points, another state, with opposed spins and no net moment, has a gap that is 0.20 eV wider.", "Without a U, the gap in r²SCAN of a compound with moments on an open d shell can be several times too narrow."]}, "run_times": {"this_property": ["r²SCAN single point with band energies, 5 runs (8 atoms, 256 k-points, spin-polarised): from 14 s (bands at 52 k-points) to 56 s (bands at 291 k-points) on 16 vCPUs (Intel Xeon), summing to 2.9 min.", "r²SCAN single point with band energies (8 atoms, 256 k-points, bands at 1 k-point, spin-polarised): 20 s on 4 vCPUs (Intel Xeon).", "BoltzTraP2, band interpolation and Boltzmann transport (8 atoms, 3 bands, 371 irreducible k-points): 6 s on 4 vCPUs (AMD EPYC).", "Together these used 48 vCPU-minutes."]}}